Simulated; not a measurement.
{"formula": "Bi4MgTe7", "space_group": "P-3m1", "property": "Bader charges", "method": {"name": "r²SCAN+rVV10, with Bader's analysis of the density", "program": "our DFT code", "known_error": "In our tests on over 100 crystals, our DFT code's and VASP's mean charges of an element differed by 0.01 e in the median, and by about 0.3 e at most, in perchlorates, where our DFT code's match a calculation with all the electrons."}, "notes": ["Sites are numbered by element in the order of the structure's list, and are given only where an element's atoms differ by 0.05 e or more.", "A Bader charge is not an oxidation state: in a salt it's usually smaller, and in an alloy it also counts how the atoms share the space.", "Our own script averages the atoms' charges, and gives any maximum of the density on a bond between two like atoms of a non-metal or metalloid to those atoms.", "The values leave out spin–orbit coupling.", "The remaining notes are on the crystal's structure and ground state.", "The ground state's two gaps alone don't show whether spin–orbit coupling has inverted the bands.", "Without spin–orbit coupling, the gap in r²SCAN+rVV10 of a compound of Pb, Bi or Po can be far wider than the real one, as it is in PbTe and Bi₂Te₃.", "With spin–orbit coupling a gap in r²SCAN+rVV10 is usually too narrow, unless the bands are inverted, so it needn't be nearer the real one than the gap without."], "structure": {"cell": {"a": 4.366, "c": 24.413}, "sites": [["Bi", "2d", "1/3", "2/3", 0.152], ["Bi", "2d", "1/3", "2/3", 0.416], ["Mg", "1a", 0, 0, 0], ["Te", "1b", 0, 0, 0.5], ["Te", "2c", 0, 0, 0.2219], ["Te", "2d", "1/3", "2/3", 0.6547], ["Te", "2d", "1/3", "2/3", 0.9342]], "relaxed_in": "r²SCAN+rVV10", "starting_structure": "a calculated one, made by putting other elements into a structure from the Materials Project or the Crystallography Open Database and relaxing it with the learned potential PET-OMat"}, "values": {"mean_charges_e": {"Bi": 0.79, "Mg": 1.62, "Te": -0.68}, "charges_of_unlike_sites_e": {"Te1": -0.67, "Te2": -0.44, "Te3": -0.44, "Te4": -1.17}, "mean_basin_volumes_Å3": {"Bi": 27.0, "Mg": 7.1, "Te": 41.1}}, "ground_state": {"method": "r²SCAN+rVV10", "program": "our DFT code", "energy_above_hull_meV_per_atom": 4, "magnetic_order": "none"}, "run_times": {"this_property": ["Our DFT code, r²SCAN+rVV10 single point with Bader charges (12 atoms, 144 k-points): 39 s on 4 vCPUs (AMD EPYC)."]}}